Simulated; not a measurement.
{"formula": "La2O2Se", "space_group": "P-3m1", "property": "point defect", "of": {"defect": "interstitial O"}, "method": {"name": "r²SCAN supercell at one k-point, searched from several starting structures in PBEsol, corrected for its size, and set against HSE06's band edges", "program": "VASP 6.6.1, with our DFT code for the band edges and the permittivity, and pydefect 0.10.1 for the correction", "known_error": "This sort of defect wasn't checked systematically, but donors' levels deeper than 0.1 eV were 0.4 eV from measured ones on average, and anion vacancies' 0.6 eV; formation energies were 0.5 eV off for Schottky and Frenkel pairs, nearly all in halides, and a like calculation of neutral oxygen vacancies was 0.8 eV off."}, "notes": ["Charges from +2 to −2 were calculated, in a supercell of 50 atoms whose images lie 10.1 Å apart. There, at one mean-value k-point, away from Γ, VASP relaxed 16 defect structures with PBEsol, and then, with r²SCAN, the best at each charge that the defect held. A relaxation stops, often at its first step in the second functional, once it is predicted to gain under 4 meV more in the first or 8 meV in the second, and that gain is counted. One that runs out of steps may have up to 50 meV left. The size correction (after Kumagai and Oba) uses a static permittivity of 15.7 to 16.2 by axis.", "Only its likeliest places were calculated, so a lower one may have been missed. Only the nearest neighbours are listed, so longer bonds may be left out. HSE06 often makes so wide a gap too narrow, by a few tenths of an eV or, in the widest, by over 2 eV, so levels may lie further from one edge or both than is given, and one just inside the true gap may be missed. The edges' error also passes into the formation energies of charged states, and of those with a shallow or localised carrier.", "The remaining notes are on the crystal's structure and ground state.", "The gap in r²SCAN is typically 20 to 30% too narrow, by our tests."], "caution": "Some of these results are doubtful; see the notes after them.", "values": {"host_band_gap_eV": 3.38, "stable_charges": [0, -2], "further_charges_may_be_stable": true, "transition_levels": [{"charges": "0/-2", "above_valence_band_eV": 0.73, "below_conduction_band_eV": 2.65}], "formation_energy_with_fermi_level_at_valence_band_top_eV": {"0": 1.71, "-2": 3.17}, "formation_energy_with_fermi_level_in_mid_gap_eV": -0.21, "growth_for_these_energies": {"favours_the_defect": "most", "chemical_potentials_from_elements_at_0_K_eV": {"O": -1.89}, "in_equilibrium_with": ["solid La₂O₃ from the Materials Project", "solid La₄O₄Se₃ from the Materials Project"]}, "opposite_growth": {"chemical_potentials_from_elements_at_0_K_eV": {"O": -6.23}, "in_equilibrium_with": ["elemental La", "solid LaSe from the Materials Project"], "adds_to_formation_energy_eV": 4.34}}, "structure": {"cell": {"a": 4.093, "c": 7.172}, "sites": [["La", "2d", "1/3", "2/3", 0.2885], ["O", "2d", "1/3", "2/3", 0.6236], ["Se", "1a", 0, 0, 0]], "relaxed_in": "r²SCAN", "starting_structure": "a measured one from the Crystallography Open Database"}, "ground_state": {"method": "r²SCAN", "program": "our DFT code", "energy_above_hull_meV_per_atom": 0, "magnetic_order": "none"}, "notes_on_the_results": {"notes": ["Aligned by the mean electrostatic potential, HSE06's valence-band top lies 0.31 eV below r²SCAN's, and its conduction-band bottom 0.30 eV above r²SCAN's, whose gap is 2.77 eV with the supercell's settings. Unless it is said below, a deep level stays put while those edges move, so its depth changes by that edge's shift.", "The level (0/−2) takes more than one electron at once, but there the charge −1 lies 0.09 eV higher with its hole self-trapped (and its self-interaction taken out), so near that a negative U isn't shown.", "At a charge of −2, it has 6 La at 2.63 to 2.68 Å and 6 O at 2.71 Å. At a charge of 0, it has 1 Se at 1.83 Å.", "From its element at 0 K, whatever else that would form, it costs 1.89 eV less.", "The following capture's numbers are only for information, and aren't settled, since one of its two states is never stable. At a charge of −1 the defect can capture an electron from the conduction-band bottom, which frees 2.74 eV. The atoms then move, by 2.9 amu^½ Å in mass-weighted distance, and give 1.03 eV to phonons, so the emission peaks at 1.71 eV. Of that relaxation, 0.27 eV is the correction for the cell's size, mostly for the ions' polarisation beyond it. The motion and its forces are only those within the cell. By the forces that set off that motion, the phonons' mean energy is 47 meV, and so the Huang–Rhys factor is 22. That makes the band 0.52 eV wide at half its height in the cold, and 0.61 eV at 300 K. The two states' parabolas cross 0.71 eV up, which is the classical barrier to capture without light. Any error in HSE06's gap passes into these energies. This capture is at the level (−1/−2), 0.64 eV above the valence-band top and 2.74 eV below the conduction-band bottom. That isn't among the levels above, since the state at a charge of −1 misses being stable by 0.09 eV where it comes nearest. In that state the hole traps itself. 58% of its orbital is on one O, with 18% on another O nearby. The first O's 6 bonds to La, of 2.63 to 2.68 Å, change by between −0.08 and +0.24 Å. The O moves 0.24 Å relative to those neighbours.", "Much of the conduction-band bottom lies on La, whose 4f levels r²SCAN misplaces, so the defect's levels are less sure than usual.", "With the Fermi level at the valence-band top, the formation energy is 2.53 eV at a charge of −1. By these runs that charge is never stable.", "O₂ is taken as no richer than at 1000 K and 1 bar, and all else is at 0 K. With the Fermi level less than 1.80 eV below the conduction-band bottom its energy is below zero, so it would form until it had pushed the Fermi level back."]}, "run_times": {"this_property": ["Our DFT code, r²SCAN single point (5 atoms, 144 k-points): 4 s on 4 vCPUs (Intel Xeon 6975P-C).", "Our DFT code, HSE06 single point (5 atoms, 144 k-points): 18 s on 16 vCPUs (AMD EPYC).", "Our DFT code, r²SCAN single point with band energies (5 atoms, 196 k-points, bands at 4 k-points): 6 s on 4 vCPUs (Intel Xeon Platinum 8375C).", "Our DFT code, r²SCAN DFPT Γ-point phonons, permittivity and Born charges with their ground state (5 atoms, 196 k-points, further k-points of its own for the field's response): 12 s on 16 vCPUs (AMD EPYC).", "pydefect, finite-size charge corrections, 22 runs: 2 to 4 s each on 4 vCPUs, summing to 51 s.", "Its runs, timed or not, include those on the perfect crystal, and any on an element, but not those behind its hull of competing phases."]}}